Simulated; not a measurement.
{"title": "A matched pair for the selective deposition of HfO₂: Hf(NEtMe)₄, with AcOH as the inhibitor, on W(110) and on SiO₂", "precursor": "Hf(NEtMe)₄ [tetrakis(ethylmethylamido)hafnium]", "inhibitor": "AcOH [acetic acid]", "co-reactant": "H₂O [water]", "series": ["Selective deposition: each precursor, after AcOH [acetic acid], on two surfaces. The first is bare W(110), and the second is amorphous SiO₂ with 4.1 OH per nm²", "Selective deposition: Hf(NEtMe)₄ [tetrakis(ethylmethylamido)hafnium], after each inhibitor, on two surfaces. The first is bare W(110), and the second is amorphous SiO₂ with 4.1 OH per nm²"], "method": "Plane-wave PAW DFT, on periodic slabs. Learned potentials quenched any glass and proposed the poses and paths, and r²SCAN+rVV10 refined the lowest, so it gives the structures, bond lengths and charges. The other functionals' energies are single points on those structures, with hybrids only where the slab has a gap. A lower pose or path may exist, and only a few sorts of first reaction were searched. On a layer those were up to three sorts at what is left of the surface, and one attack on the inhibitor.", "known_errors": "Such calculations failed our test of whether they predict a measured selectivity. A kinetic rule, which we fixed beforehand, turned their energies into a call of growth on one surface, on the other, or with no selectivity. It was right for 22 of 50 published cases (44%), where always saying “no selectivity” is right for 25. Of the 25 selective cases it got 6 and had 3 backwards, and it called 9 of the other 25 selective. Where all the functionals agreed it was right for 19 of 38. On 24 further cases it got 11, as does that same guess. This tests the slabs, the energies and that rule together, and says nothing of any one energy's accuracy. The simpler comparisons of rates that are given here weren't tested themselves, and neither they nor the methods' agreement should be read as a forecast of whether or where a film grows. Each surface is one small, ideal patch, which is taken to stay as it is. A rate is that of the most reactive site that was found, however scarce, so a face with few such sites can seem as reactive as one with many. Steps, grain boundaries, dirt, later reactions, the precursor's decomposition in the gas and the growth of nuclei are left out, so a ratio of first steps' rates isn't a film's selectivity. This method's transition states missed our check against measurements: r²SCAN+rVV10 put 18 of 19, mostly of small molecules on silicon and metals, lower against the gas than experiments do, and was off by 0.38 eV on average (76% of their mean size, or 3.7 decades in a rate at 250 °C), and rev-vdW-DF2 by 0.30 eV (59%). A second check judged r²SCAN+rVV10's mean errors by pass marks that we fixed beforehand. Its measurements are mostly of small molecules, and its desorptions mostly of weakly bound ones, near 200 K. The 55 free-energy barriers to desorption from metals were 22% off, mostly too high, which passes, but is no better than guessing one value for all (rev-vdW-DF2 was 30% off, mostly too low, and misses). Without Au and Ag r²SCAN+rVV10's error is 32%, which would miss. The 31 on bare oxides and graphite were 18% off, which passes (rev-vdW-DF2 was 29% off, and misses). The 20 prefactors of desorption were 1.5 decades off, mostly too high, which only just passes, but is no better than guessing one value for all. The 16 free-energy barriers to a first reaction on metals were 26% off, mostly too low, which misses (rev-vdW-DF2 was 26% off, mostly too low, and misses). The 14 free-energy barriers to a layer's decomposition on metals were 51% off, mostly too high, which misses, and is no better than guessing one value for all (rev-vdW-DF2 was 50% off, and misses). The worst was four times too high, in a perfect layer that left its fragments no free site, and 3 more layers gave no value. The 10 chances that a precursor reacts at a collision were 4.2 decades off, too high in 8, which misses, and is no better than guessing one value for all (rev-vdW-DF2 was 4.0 decades off, too high in 8, and misses). About half of those references are our estimates from the dose that saturates a face, whereas the calculation is for its best site. The 12 chances that H₂ or CH₄ reacts at a collision with a metal were 1.6 decades off, too high in 12, which passes (rev-vdW-DF2 was 1.0 decades off, too high in 10, and passes). The 43 full layers' densities were 27% off, which misses. On metals the outcome was right for 42 of 43 molecules that react on heating, and 18 of 27 that leave whole, which misses. Another 5 of its slowest cases hadn't ended. No rate was checked for a precursor of Mo, Ru or Hf, on a native oxide, or for any precursor on a layer. The SiO₂ slab isn't in its lowest form. The values here count from the slab as it was prepared, unless they say otherwise.", "definitions": "Energies are electronic ones, in eV, with no zero-point term. A binding energy, a top and a reaction energy count from the surface and the molecule apart, and are negative where they lie lower. A reaction's top is its highest saddle, or what stands in for one, and its products may lie higher still. Its barrier is that top above the whole molecule's bound state, as it's given. No barrier was searched between that state and the gas or a path's start, so the desorption barrier is taken as the binding's size. A reaction's values are those of the site where its path was followed, and its product may lie lower at another. A table of the fastest reaction's rates takes each method's own fastest at each temperature. But on a layer each reaction's way in from the gas was followed too, and gives the top where it's the harder step. A layer's loss counts from the intact layer, with any co-reactant apart. It's that of one of the better-held molecules, so a weaker one may go sooner, and the last ones later. A method that has no value for it is given r²SCAN+rVV10's in the fates. Those and the uptakes are a freshly dosed layer's, before any co-reactant. A star marks what is bound to the surface, and ·H a molecule or ligand that has taken up a hydrogen.", "rates": {"about": "Rates are by transition-state theory, from each named method's energies on r²SCAN+rVV10's structures, with a value for each temperature. The spread is the range of the methods' logarithms. rev-vdW-DF2 and optB88-vdW are close kin, so their agreement shows little. Gases are ideal, with their translation, rigid rotation, symmetry number and spin. Calculated vibrations are r²SCAN+rVV10's harmonic ones, of the whole molecule and of the surface's light atoms that it engages. A small imaginary one counts as real, and any under 50 cm⁻¹ is raised to that. Estimated vibrations come from a rule of ours, which turns a gas's rigid motions into soft vibrations and is fitted to calculated ones, so their prefactors are only typical ones. On 919 calculated states, most of them outside that fit, it misses the free energy's thermal part by 12% on average (about 13-fold in a rate at 280 °C), and by far more with bulky ligands, so it's shifted to match a like calculated state where there is one. For a bulky precursor that is bonded or reacting on an insulator's layer, that shift instead comes from fits of ours to how tightly its structure is held, made on about 4,000 calculated states. With each face left out in turn, they miss those states' thermal part by 5% on average (about threefold in a rate at 250 °C). They're less sure in the most crowded states, and at a top that is no saddle. On a conductor's layer the same fits are used, and are less sure, since they were made on insulators. They're corrected there by half of their mean miss on the clean face, for that precursor or else for others. Every site is taken to cover 0.2 nm², to match the calculated one, to ignore its neighbours and to trap each molecule that strikes it while it's empty. Desorption follows from that by detailed balance. “At once” marks a constant over kT/h, about 10¹³ s⁻¹, where this theory fails and no spread is given. A reaction's rate is how fast an unreacted site is converted for good, if that were its only reaction. A product can fall back until its by-product leaves, or until a further step uses it up, which is assumed to take a second. Only the time that a site spends unreacted is counted, so a rate can exceed that step's. A reaction with no barrier, whose product lies below the bound molecule, is taken straight from the gas, with no wait as that molecule, so its rate is an upper limit. A layer's group that leaves as a molecule counts as lost only once it's in the gas. An H atom that splits off an arriving molecule on a metal is assumed not to return. The rate includes the wait for a molecule, so it can't exceed the collisions, and methods that all reach that limit may still differ on the barrier. Tunnelling, other conformers and a weakly bound molecule's free gliding are left out, so the spread isn't the whole error. These are single steps on an ideal face, and not rates of growth.", "celsius": [150, 250, 350], "pressures_Pa": {"precursor": 10, "inhibitor": 100, "co-reactant": 100}}, "surfaces": {"W(110)": {"is": "bare W(110)", "work_function_eV": {"r²SCAN+rVV10": 4.99}}, "SiO₂": {"is": "amorphous SiO₂ with 4.1 OH per nm²", "note": "This is one patch of 1.5 nm² of one glass, whose sites differ from each other and from other patches'. It has strained small rings, and hollows about 5 Å deep.", "slab's_band_edges_from_the_vacuum_eV": {"r²SCAN+rVV10": {"highest_filled": -8.15, "lowest_empty": -1.93}, "HSE06-D3(BJ)": {"highest_filled": -9.09, "lowest_empty": -1.75}}}}, "precursor_on_the_clean_surfaces": {"W(110)": {"doubts": ["Some of these results are doubtful; see the notes after them."], "whole_molecule": {"held_by": "3 bonds between its Hf and the face's W and 3 bonds between its N and the face's W", "shortest_distances_Å": {"its Hf to the face's W": 3.0, "its N to the face's W": 2.31}, "its_most_stretched_bond": "Hf–N, by 7%", "bader_charge_of_the_bound_molecule_e": -0.41, "binding_energy_eV": {"r²SCAN+rVV10": -3.84, "rev-vdW-DF2": -3.23, "optB88-vdW": -3.2, "spread": "0.64 eV (17%)"}, "vibrations": "calculated", "desorption": {"log10_prefactor_per_second_at_250_C": 23.9, "log10_rate_constant_per_second": {"r²SCAN+rVV10": [-21.7, -12.9, -7.0], "rev-vdW-DF2": [-14.5, -7.1, -2.2], "optB88-vdW": [-14.1, -6.8, -1.9], "spread": [7.6, 6.1, 5.1]}}}, "fastest_reaction_by_r²SCAN+rVV10_at_250_C": {"equation": "Hf(NEtMe)₄ → C₁₂H₃₁HfN₄* + H*, by C–H scission", "doubts": ["Some of these results are doubtful; see the notes after them."], "sort": "scission of one of its C–H bonds", "lengths_at_its_top_Å": {"C–H, parting": 1.49}, "bader_charge_of_the_gas's_atoms_at_its_end_e": -1.27, "reaction_energy_eV": {"r²SCAN+rVV10": -4.76, "rev-vdW-DF2": -4.0, "optB88-vdW": -3.85, "spread": "0.91 eV (19%)"}, "vibrations": "calculated", "log10_prefactor_per_second_at_250_C": 12.9, "notes_on_the_results": {"doubts": ["On its path the molecule comes near its periodic image, so the values include that contact."]}}, "other_reactions": [{"equation": "Hf(NEtMe)₄ → Hf(NEtMe)₃* + NEtMe*", "doubts": ["Some of these results are doubtful; see the notes after them."], "r²SCAN+rVV10": {"reaction_energy_eV": -3.97}, "notes_on_the_results": {"doubts": ["At 250 °C its product mostly falls back.", "On its path the molecule comes near its periodic image, so the values include that contact.", "Its reaction energy is that of a lower form of the product, to which no way was calculated."]}}], "notes_on_the_results": {"doubts": ["The bound molecule comes within 2.4 Å of its periodic image, so its energy includes that contact."]}}, "SiO₂": {"cell": "1.45 nm², 101 atoms before the gas, 1×1 k-points and 540 eV", "whole_molecule": {"held_by": "1 bond between its N and the face's Si, 1 bond between its Hf and the face's O and 1 hydrogen bond between its N and the face's H", "shortest_distances_Å": {"its N to the face's Si": 1.88, "its Hf to the face's O": 2.26, "its N to the face's H": 1.71}, "its_most_stretched_bond": "Hf–N, by 10%", "bader_charge_of_the_bound_molecule_e": 0.15, "binding_energy_eV": {"r²SCAN+rVV10": -1.71, "rev-vdW-DF2": -1.52, "optB88-vdW": -1.96, "HSE06-D3(BJ)": -1.72, "ωB97M-V": -1.78, "spread": "0.44 eV (26%)"}, "vibrations": "calculated", "desorption": {"log10_prefactor_per_second_at_250_C": 22.7, "log10_rate_constant_per_second": {"r²SCAN+rVV10": [4.2, 7.7, 10.1], "rev-vdW-DF2": [6.4, 9.5, 11.6], "optB88-vdW": [1.2, 5.3, 8.1], "HSE06-D3(BJ)": [4.0, 7.6, 10.0], "ωB97M-V": [3.2, 7.0, 9.5], "spread": [5.2, 4.2, 3.5]}}}, "fastest_reaction_by_r²SCAN+rVV10_at_250_C": {"equation": "O–H* + Hf(NEtMe)₄ → O–Hf(NEtMe)₃* + HNEtMe, with further changes of bonds", "doubts": ["Some of these results are doubtful; see the notes after them."], "sort": "exchange of its NEtMe with the face's O–H", "reaction_energy_with_the_by_product_in_the_gas_eV": {"r²SCAN+rVV10": -2.05, "rev-vdW-DF2": -2.0, "optB88-vdW": -2.23, "HSE06-D3(BJ)": -2.17, "ωB97M-V": -2.01, "spread": "0.23 eV (11%)"}, "desorption_barrier_of_the_by_product_eV": {"r²SCAN+rVV10": 1.4, "rev-vdW-DF2": 1.27, "optB88-vdW": 1.49, "HSE06-D3(BJ)": 1.35, "ωB97M-V": 1.51, "spread": "0.24 eV (17%)"}, "vibrations": "calculated", "notes_on_the_results": {"doubts": ["No barrier was found on the path to its product, so its rate is an upper limit.", "Bonds other than its own changed too, and the energies include that."]}}}}, "inhibitor_on_the_clean_surfaces": {"W(110)": {"doubts": ["Some of these results are doubtful; see the notes after them."], "whole_molecule": {"held_by": "1 bond between its C and the face's W and 3 bonds between its O and the face's W", "shortest_distances_Å": {"its C to the face's W": 2.2, "its O to the face's W": 2.11}, "its_most_stretched_bond": "C–O, by 21%", "bader_charge_of_the_bound_molecule_e": -1.06, "binding_energy_eV": {"r²SCAN+rVV10": -2.12, "rev-vdW-DF2": -1.82, "optB88-vdW": -1.83, "spread": "0.30 eV (14%)"}, "vibrations": "calculated", "desorption": {"log10_prefactor_per_second_at_250_C": 18.9, "log10_rate_constant_per_second": {"r²SCAN+rVV10": [-5.9, -1.2, 2.0], "rev-vdW-DF2": [-2.4, 1.7, 4.5], "optB88-vdW": [-2.5, 1.6, 4.4], "spread": [3.5, 2.9, 2.5]}}}, "fastest_reaction_by_r²SCAN+rVV10_at_250_C": {"equation": "AcOH → OAc* + H*, by O–H scission", "sort": "scission of its O–H bond", "lengths_at_its_top_Å": {"O–H, parting": 1.28}, "bader_charge_of_the_gas's_atoms_at_its_end_e": -1.18, "reaction_energy_eV": {"r²SCAN+rVV10": -3.07, "rev-vdW-DF2": -2.72, "optB88-vdW": -2.76, "spread": "0.35 eV (11%)"}, "vibrations": "calculated and estimated", "log10_prefactor_per_second_at_250_C": 15.1}, "other_reactions": [{"equation": "AcOH → C₂H₃O₂* + H*, by C–H scission", "doubts": ["Some of these results are doubtful; see the notes after them."], "r²SCAN+rVV10": {"reaction_energy_eV": -2.24}, "notes_on_the_results": {"doubts": ["Its reaction energy is that of a lower form of the product, to which no way was calculated."]}}], "notes_on_the_results": {"doubts": ["The bound molecule has a bond far longer than in the gas (C–O, by 21%), so it's only loosely called whole."]}}, "SiO₂": {"cell": "1.45 nm², 101 atoms before the gas, 1×1 k-points and 540 eV", "whole_molecule": {"held_by": "2 hydrogen bonds between its O and the face's H and 1 hydrogen bond between its H and the face's O", "shortest_distances_Å": {"its O to the face's H": 1.74, "its H to the face's O": 1.82}, "bader_charge_of_the_bound_molecule_e": 0.03, "binding_energy_eV": {"r²SCAN+rVV10": -1.1, "rev-vdW-DF2": -1.05, "optB88-vdW": -1.18, "HSE06-D3(BJ)": -1.12, "ωB97M-V": -1.06, "spread": "0.13 eV (12%)"}, "vibrations": "calculated", "desorption": {"log10_prefactor_per_second_at_250_C": 17.8, "log10_rate_constant_per_second": {"r²SCAN+rVV10": [5.9, 8.2, 9.7], "rev-vdW-DF2": [6.5, 8.7, 10.1], "optB88-vdW": [4.9, 7.4, 9.0], "HSE06-D3(BJ)": [5.7, 8.0, 9.6], "ωB97M-V": [6.4, 8.6, 10.0], "spread": [1.6, 1.3, 1.1]}}}, "fastest_reaction_by_r²SCAN+rVV10_at_250_C": {"equation": "OH* + AcOH → OAc* + H₂O", "sort": "condensation of its O–H with the face's O–H group", "lengths_at_its_top_Å": {"O–H, parting": 1.17, "Si–O, parting": 1.78, "H–O, forming": 1.22, "Si–O, forming": 1.84}, "reaction_energy_with_the_by_product_in_the_gas_eV": {"r²SCAN+rVV10": 0.02, "rev-vdW-DF2": 0.08, "optB88-vdW": -0.01, "HSE06-D3(BJ)": 0.03, "ωB97M-V": -0.02, "spread": "0.10 eV"}, "the_same_with_the_product_settled_to_a_lower_form_which_the_rates_do_not_use_eV": {"r²SCAN+rVV10": -0.14, "rev-vdW-DF2": -0.14, "optB88-vdW": -0.2, "HSE06-D3(BJ)": -0.17, "ωB97M-V": -0.16, "spread": "0.06 eV (43%)"}, "desorption_barrier_of_the_by_product_eV": {"r²SCAN+rVV10": 0.55, "rev-vdW-DF2": 0.53, "optB88-vdW": 0.59, "HSE06-D3(BJ)": 0.54, "ωB97M-V": 0.48, "spread": "0.11 eV (20%)"}, "vibrations": "calculated", "log10_prefactor_per_second_at_250_C": 12.2}, "other_reactions": [{"equation": "AcOH → OAc* + H*, by O–H scission, opening one of the face's Si–O bonds", "doubts": ["Its top is the highest structure on the lowest way through all that DFT's search calculated, and may be no true saddle.", "Some of these results are doubtful; see the notes after them."], "r²SCAN+rVV10": {"reaction_energy_eV": -0.92}, "notes_on_the_results": {"doubts": ["At 250 °C its product mostly falls back.", "Its top has no imaginary vibration among the atoms that were moved, so it's very flat, or needs more of the face to move."]}}]}}, "inhibitor_layers": {"W(110)": {"molecules_in_the_cell": 11, "molecules_per_nm2": 7.4, "height_Å": 4.7, "bonds_to_the_face": {"O–W": {"for_each_molecule": 1.9, "mean_Å": 2.08}}, "share_of_the_face_hidden_from_above": 0.98, "widest_opening_from_above_Å": 0.5, "widest_opening_with_one_missing_Å": 0.9, "energy_of_adding_the_first_eV": {"r²SCAN+rVV10": -2.27, "rev-vdW-DF2": -2.1, "optB88-vdW": -2.2, "spread": "0.17 eV (7%)"}, "loss_by_heat": {"equation": "C₂H₃O₂* → C₂H₃O* + O*", "doubts": ["An acid's layer on a metal may also decompose by C–H scission, which wasn't searched, and so may go far sooner than this.", "Some of these results are doubtful; see the notes after them."], "reaction_energy_eV": {"r²SCAN+rVV10": 2.0, "rev-vdW-DF2": 1.94, "optB88-vdW": 1.96, "spread": "0.06 eV (3%)"}, "vibrations": "calculated and estimated", "log10_rate_of_crossing_its_top_per_molecule_per_second": {"r²SCAN+rVV10": [-12.4, -7.5, -4.1], "rev-vdW-DF2": [-11.5, -6.8, -3.5], "optB88-vdW": [-12.0, -7.2, -3.9], "spread": [0.9, 0.7, 0.6]}, "notes_on_the_results": {"doubts": ["By r²SCAN+rVV10 at 250 °C its product mostly falls back, so its rate of crossing is an upper limit on its decomposing by this path.", "In C₂H₃O₂* → C₂H₃O* + O* nothing was followed to the gas. Its products lie where the path ended, which may be far above their lowest places. So the molecule may decompose nearly as fast as it crosses that top.", "The layer is crowded, in that its weakest molecule gains 1.5 eV less than a lone one in r²SCAN+rVV10. Any one molecule's loss can relieve that, so a fast loss may only thin the layer."]}}, "loss_by_H₂O": {"equation": "C₂H₃O₂* + H₂O → AcOH + OH*", "doubts": ["Some of these results are doubtful; see the notes after them."], "reaction_energy_with_the_by_product_in_the_gas_eV": {"r²SCAN+rVV10": 1.15, "optB88-vdW": 1.14}, "the_same_with_the_product_settled_to_a_lower_form_which_the_rates_do_not_use_eV": {"r²SCAN+rVV10": 0.74, "rev-vdW-DF2": 0.55, "optB88-vdW": 0.64, "spread": "0.19 eV (26%)"}, "vibrations": "calculated", "log10_rate_per_molecule_per_second": {"r²SCAN+rVV10": [-23.5, -18.8, -15.6], "rev-vdW-DF2": [-25.2, -20.2, -16.8], "optB88-vdW": [-25.2, -20.1, -16.7], "spread": [1.7, 1.4, 1.2]}, "notes_on_the_results": {"doubts": ["Its saddle is DFT's version of a proposed path's top, and wasn't joined to the reactants and the product, so a higher one may lie on the way.", "The layer is crowded, in that its weakest molecule gains 1.5 eV less than a lone one in r²SCAN+rVV10. Any one molecule's loss can relieve that, so a fast loss may only thin the layer."]}}}, "SiO₂": {"form": "a layer of C₂H₃O₂ from AcOH, held by O–Si bonds, in place of some of the face's OH (AcOH + OH* → C₂H₃O₂* + H₂O)", "molecules_in_the_cell": 5, "molecules_per_nm2": 3.4, "height_Å": 2.2, "bonds_to_the_face": {"O–Si": {"for_each_molecule": 1.0, "mean_Å": 1.65}}, "hydrogen_bonds": {"the face's O–H to its O": {"for_each_molecule": 0.2, "mean_Å": 1.73}}, "share_of_the_face_hidden_from_above": 0.6, "widest_opening_from_above_Å": 4.5, "widest_opening_with_one_missing_Å": 7.0, "face's_protons_left_in_the_cell": {"O–H": 1}, "energy_of_adding_the_first_eV": {"r²SCAN+rVV10": -0.14, "rev-vdW-DF2": -0.14, "optB88-vdW": -0.2, "HSE06-D3(BJ)": -0.17, "ωB97M-V": -0.16, "spread": "0.06 eV (43%)"}, "loss_by_heat": {"equation": "C₂H₃O₂* + H* → AcOH", "doubts": ["Some of these results are doubtful; see the notes after them."], "reaction_energy_with_the_by_product_in_the_gas_eV": {"r²SCAN+rVV10": 1.58, "rev-vdW-DF2": 1.35, "optB88-vdW": 1.54, "HSE06-D3(BJ)": 1.57, "ωB97M-V": 1.6, "spread": "0.25 eV (16%)"}, "vibrations": "calculated", "log10_rate_per_molecule_per_second": {"r²SCAN+rVV10": [0.2, 3.3, 5.2], "rev-vdW-DF2": [2.6, 4.8, 6.3], "optB88-vdW": [0.8, 3.9, 5.8], "HSE06-D3(BJ)": [0.0, 2.8], "ωB97M-V": [0.0, 3.3, 5.2]}, "notes_on_the_results": {"doubts": ["The step C₂H₃O₂* + H* → AcOH uses up a cell's 1 remaining acidic H, so by itself it can take at most 1 of its 5 molecules, and only thins the layer.", "The layer is crowded, in that its weakest molecule gains 0.3 eV less than a lone one in r²SCAN+rVV10. Any one molecule's loss can relieve that, so a fast loss may only thin the layer."]}}, "loss_by_H₂O": {"equation": "C₂H₃O₂* + H₂O → AcOH + OH*", "doubts": ["Some of these results are doubtful; see the notes after them."], "reaction_energy_with_the_by_product_in_the_gas_eV": {"r²SCAN+rVV10": 0.1, "rev-vdW-DF2": 0.1, "optB88-vdW": 0.23, "HSE06-D3(BJ)": 0.15, "ωB97M-V": 0.18, "spread": "0.13 eV (130%)"}, "vibrations": "calculated", "log10_rate_per_molecule_per_second": {"r²SCAN+rVV10": [2.2, 2.0, 1.9], "rev-vdW-DF2": [1.5, 1.4, 1.3], "optB88-vdW": [1.3, 1.3, 1.2], "HSE06-D3(BJ)": [0.7, 0.7, 0.8], "ωB97M-V": [-0.1, 0.1, 0.3], "spread": [2.3, 1.9, 1.6]}, "notes_on_the_results": {"doubts": ["One of its bonds parts where no saddle was located, so its saddle is that of another stage.", "The layer is crowded, in that its weakest molecule gains 0.3 eV less than a lone one in r²SCAN+rVV10. Any one molecule's loss can relieve that, so a fast loss may only thin the layer."]}}}}, "precursor_on_a_full_layer": {"W(110)": {"whole_molecule": {"held_by": "no bond or hydrogen bond, going by distances", "shortest_distances_Å": {"its H to an inhibitor's H": 2.24}, "bader_charge_of_the_bound_molecule_e": 0.01, "binding_energy_eV": {"r²SCAN+rVV10": -0.69, "rev-vdW-DF2": -0.57, "optB88-vdW": -0.89, "spread": "0.32 eV (46%)"}, "vibrations": "estimated", "desorption": {"log10_rate_constant_per_second": {"r²SCAN+rVV10": ["at once", "at once", "at once"], "rev-vdW-DF2": ["at once", "at once", "at once"], "optB88-vdW": [11.1, 12.9, "at once"]}}}}, "SiO₂": {"note": "These take the layer as given, though r²SCAN+rVV10 doesn't show it to stay at 150 or 250 or 350 °C.", "cell": "1.45 nm², with 126 atoms in the slab and its layer, 1×1 k-points and a cutoff of 540 eV", "whole_molecule": {"held_by": "bonding of its Hf to an inhibitor's O", "shortest_distances_Å": {"its Hf to an inhibitor's O": 2.36}, "height_of_its_Hf_above_the_undisturbed_layer's_highest_heavy_atom_Å": 0.8, "bader_charge_of_the_bound_molecule_e": 0.06, "binding_energy_eV": {"r²SCAN+rVV10": -1.02, "rev-vdW-DF2": -0.86, "optB88-vdW": -1.3, "HSE06-D3(BJ)": -0.97, "ωB97M-V": -1.09, "spread": "0.44 eV (43%)"}, "vibrations": "estimated", "desorption": {"log10_prefactor_per_second_at_250_C": 20.6, "log10_rate_constant_per_second": {"r²SCAN+rVV10": [9.8, 11.9, "at once"], "rev-vdW-DF2": [11.7, "at once", "at once"], "optB88-vdW": [6.4, 9.1, 11.0], "HSE06-D3(BJ)": [10.3, 12.3, "at once"], "ωB97M-V": [9.0, 11.2, 12.7], "spread": [5.3, null, null]}}}, "other_reactions": [{"equation": "[C₂H₃O₂]* + Hf(NEtMe)₄ → NEtMe* + [C₂H₃O₂]Hf(NEtMe)₃, where the inhibitor's group is in square brackets", "doubts": ["Some of these results are doubtful; see the notes after them."], "r²SCAN+rVV10": {"reaction_energy_with_the_by_product_in_the_gas_eV": -0.96}, "notes_on_the_results": {"doubts": ["Its saddle wasn't followed down to the reactants and the products.", "Its saddle is so flat that the precursor's and the reacting atoms' vibrations show no unstable mode, so it may be only a shoulder.", "The surface without what leaves was built afresh from the undisturbed layer, which gave a lower form than the search's own. No path to that form was searched."]}}]}}, "precursor_on_a_layer_with_one_molecule_missing": {"W(110)": {"whole_molecule": {"held_by": "no bond or hydrogen bond, going by distances", "shortest_distances_Å": {"its H to an inhibitor's H": 2.13}, "bader_charge_of_the_bound_molecule_e": 0.01, "binding_energy_eV": {"r²SCAN+rVV10": -0.6, "rev-vdW-DF2": -0.49, "optB88-vdW": -0.78, "spread": "0.29 eV (48%)"}, "vibrations": "estimated", "desorption": {"log10_rate_constant_per_second": {"r²SCAN+rVV10": ["at once", "at once", "at once"], "rev-vdW-DF2": ["at once", "at once", "at once"], "optB88-vdW": [12.4, "at once", "at once"]}}}, "fastest_reaction_by_r²SCAN+rVV10_at_250_C": {"equation": "Hf(NEtMe)₄ → C₁₂H₃₁HfN₄* + H*, by C–H scission", "doubts": ["Some of these results are doubtful; see the notes after them."], "sort": "scission of one of its C–H bonds", "lengths_at_its_top_Å": {"C–H, parting": 1.67}, "reaction_energy_eV": {"r²SCAN+rVV10": 0.79, "rev-vdW-DF2": 1.22, "optB88-vdW": 0.92, "spread": "0.43 eV (54%)"}, "vibrations": "estimated", "log10_prefactor_per_second_at_250_C": 12.3, "notes_on_the_results": {"doubts": ["By r²SCAN+rVV10 at 250 °C its H could return within a second, so its rate holds only if that H is carried off.", "Its saddle wasn't followed down to the reactants and the products."]}}}, "SiO₂": {"note": "These take the layer as given, though r²SCAN+rVV10 doesn't show it to stay at 150 or 250 or 350 °C.", "cell": "1.45 nm², with 121 atoms in the slab and its layer, 1×1 k-points and a cutoff of 540 eV", "whole_molecule": {"held_by": "bonding of its Hf to an inhibitor's O", "shortest_distances_Å": {"its Hf to an inhibitor's O": 2.36}, "height_of_its_Hf_above_the_undisturbed_layer's_highest_heavy_atom_Å": 0.9, "bader_charge_of_the_bound_molecule_e": 0.07, "binding_energy_eV": {"r²SCAN+rVV10": -0.97, "rev-vdW-DF2": -0.8, "optB88-vdW": -1.22, "HSE06-D3(BJ)": -0.89, "ωB97M-V": -1.02, "spread": "0.42 eV (43%)"}, "vibrations": "estimated", "desorption": {"log10_prefactor_per_second_at_250_C": 20.8, "log10_rate_constant_per_second": {"r²SCAN+rVV10": [10.6, 12.6, "at once"], "rev-vdW-DF2": [12.6, "at once", "at once"], "optB88-vdW": [7.6, 10.2, 11.9], "HSE06-D3(BJ)": [11.6, "at once", "at once"], "ωB97M-V": [10.0, 12.1, "at once"], "spread": [5.0, null, null]}}}}}, "comparison": {"about": "These are calculated steps on ideal slabs, and no forecast of whether or where a film grows, even where the methods agree. A rule that we built on such steps called 22 of 50 published cases of selective deposition rightly (44%), where always saying “no selectivity” gets 25. What follows comes from the same states as the rates above. The precursor's uptake is how often an empty site gains it for at least a second. Where the bound molecule stays that long, every collision is assumed to count, less any that a calculated saddle before that state turns back. Otherwise it's the collisions times the chance of its likeliest reaction that leaves its central atom there. It has a range where a product can fall back or carry that atom off, or where the whole molecule, if it ignored its neighbours, would fill most sites but leaves within a second, as the further step that uses that state up takes a second or no time. Where r²SCAN+rVV10 has a by-product leave within that second, its calculated exit is the further step, and gives no range. By our own criterion the inhibitor stays where a lone molecule takes the layer's form within 100 s at 100 Pa, and then can't return to the gas within a second. A form that loses an H to a metal, or an acidic one to a bare metallic nitride's N or a metal's adsorbed O (whose hop to the metal is assumed), stays instead unless it's over 0.2 eV uphill in free energy, with that H adsorbed or gone as H₂ at 0.1 Pa, and always where we lack the H's energy. The layer is then taken to be complete, unless heat removes one of its molecules, or takes one over the top of a scission on a metal (other than a β hydrogen's), within a second, which may only thin it, and the precursor then has no rate. Nor has it where a form that wouldn't last crosses such a top, or loses one of two fragments other than H, sooner than it returns to the gas. Otherwise, where no form stays the surface is taken to be clean, though a few molecules may still break there, and where only another form does, whose layer wasn't calculated, the precursor has no rate. A layer is full by our own cut-off on what a further molecule gains, and a missing molecule's site is as it was before the inhibitor came. Further bonds, cross-links and reactions of a molecule's leftover ligands are left out, and only a few sorts of loss were searched. A form that has given off a by-product is assumed not to return, though on a hydroxylated oxide it might, by taking a neighbouring OH's proton.", "the_inhibitor's_fate": {"W(110)": {"note": "These leave out a possible way of decomposing, which wasn't searched.", "r²SCAN+rVV10": ["stays", "stays", "stays"], "rev-vdW-DF2": ["stays", "stays", "stays but may not fill its layer"], "optB88-vdW": ["stays", "stays", "stays"]}, "SiO₂": {"r²SCAN+rVV10": ["is thinned by heat", "is thinned by heat", "is thinned by heat"], "rev-vdW-DF2": ["is thinned by heat", "is thinned by heat", "is thinned by heat"], "optB88-vdW": ["is thinned by heat", "is thinned by heat", "is thinned by heat"], "HSE06-D3(BJ)": ["stays", "is thinned by heat", "is thinned by heat"], "ωB97M-V": ["is thinned by heat", "is thinned by heat", "is thinned by heat"]}}, "log10_of_the_precursor's_uptake_on_W(110)_over_that_on_SiO₂": {"without the inhibitor": {"r²SCAN+rVV10": [0.0, 0.0, 0.0], "rev-vdW-DF2": [0.0, 0.0, 0.0], "optB88-vdW": [0.0, 0.0, 0.0], "spread": [0.0, 0.0, 0.0]}}, "at_250_C": {"the inhibitor": "By r²SCAN+rVV10, on W(110) the inhibitor stays, and on SiO₂ it is thinned by heat. On W(110) the layer may decompose far sooner than calculated, by a scission that wasn't searched. On SiO₂ heat removes a better-held molecule of the layer in about 10^-3 s (C₂H₃O₂* + H* → AcOH, +1.6 eV), but that uses up the acidic H, and so only thins it. What that leaves can differ from the calculated gap. On SiO₂ H₂O removes a better-held molecule of the layer in very roughly 10^-2 s (C₂H₃O₂* + H₂O → AcOH + OH*, +0.1 eV). What that leaves can differ from the calculated gap.", "without the inhibitor": "By r²SCAN+rVV10, on W(110) the precursor binds by 3.8 eV and stays, and is assumed to be taken up at every collision, which is an upper limit, as any barrier on its way in is left out. On SiO₂ the precursor is taken up by reacting (O–H* + Hf(NEtMe)₄ → O–Hf(NEtMe)₃* + HNEtMe, with further changes of bonds), at about 10^4 s⁻¹. On SiO₂ DFT didn't search for a barrier on the way to that path's start, so the rate may be too high. Its calculated uptake is within tenfold on the two by all 3 methods. It's over 1 s⁻¹ on both by all 3 methods."}}}